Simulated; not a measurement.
{"material": "Fddd TiGe₂(111) on Pm-3m PrHg(100)", "family": "joints between two conductors", "design": {"substrate": "PrHg", "film": "TiGe2", "fit": 1}, "method": "One abrupt interface between two stoichiometric slabs in vacuum, at 0 K, with the film strained to the substrate. Indices are on the axes of each space group's standard setting. Each crystal was relaxed beforehand in r²SCAN+rVV10 in VASP. The learned potential PET-MAD ranked its faces and endings, and with D3 chose the arrangement, and but for magnetic metals and some other magnets set the film's thinning and inner displacements and each slab's far face, which DFT holds as they are. r²SCAN+rVV10 in our DFT code (PAW, 480 eV, dipole correction) relaxed up to 6 Å on each side of the interface, and the same atoms of each slab alone, for up to three pairs of endings. The values are those of the pair with the highest work of separation less the cost of its two cuts, which is the potential's less what the bare slabs gain in DFT.", "check_against_measurements": {"summary": "The works were compared with published values for 30 pairs. The 6 pairs of solid elements, whose values rest on estimated surface energies, were 0.27 J/m² off (root mean square), but the 24 of a metal on a carbide, nitride or boride, mostly measured as liquid drops and then raised by 28% (the median by which the solid metals' calculated surface energies exceed their liquids' measured surface tensions), were 1.3 J/m² too high on average, and their differences hardly beat predicting none (1.15 against 1.26 J/m²). The work functions of 41 faces, nearly all of elements, were 0.31 eV off, and 0.11 eV too low on average. Works between other compounds, and the distance, are unchecked. About a fifth of the library was added after this comparison: most of its magnets, ordered alloys and semimetals, every crystal of over 24 atoms, and those with Pr, Nd or a noble gas.", "properties": {"work of separation": {"bar": "missed, with an error in a change of 1.18 J/m², against a bar of 0.45 and 1.44 for predicting no change", "least_change_taken_as_resolved": "1.45 J/m²"}, "contact potential": {"bar": "missed, with an error in a change of 0.41 eV, against a bar of 0.30 and 0.82 for predicting no change", "least_change_taken_as_resolved": "0.45 eV"}}}, "warnings": ["The 4f electrons of Pr are held in the core, as for a trivalent atom, by pslibrary's PAW files with an added f projector that was set by agreement with VASP.", "Nothing tests how far the two crystals would react in time, or whether this interface could be grown. Other faces, endings or oxygen contents can give very different values."], "caution": "Some of these results are doubtful; see the notes after them.", "substrate": {"formula": "PrHg", "space_group": "Pm-3m", "lattice_lengths_A": [3.825, 3.825, 3.825], "face": "(100)", "cells_in_the_ending": 1, "outer_planes_before_relaxing": "Pr, Hg at 1.9 Å", "on_the_relaxed_bare_face": "each element's outermost atom lies at a depth of 0.0 Å for Pr and 1.7 Å for Hg", "bare_work_function_eV": 3.19}, "film": {"formula": "TiGe2", "space_group": "Fddd", "lattice_lengths_A": [5.016, 8.589, 8.74], "face": "(111)", "cells_in_the_ending": 1, "outer_planes_before_relaxing": "Ge, Ge at 1.0 Å, Ti at 1.3 Å, Ti at 2.3 Å", "on_the_relaxed_bare_face": "each element's outermost atom lies at a depth of 0.0 Å for Ge and 1.1 Å for Ti", "note": "The lattice lengths are the unstrained crystal's, and the bare levels the strained film's.", "bare_work_function_eV": 4.43}, "fit": "5 cells of TiGe₂(111) on 8 of PrHg(100), with [2-1-1] along [010], in 117.1 Å² and 154 atoms; the film is strained by +0.0% and −3.5% in the plane and +1.3% along its normal", "values": {"work_of_separation_J_per_m2": 2.78, "shortest_distance_across_A": 2.87, "contact_potential_eV": 1.24}, "standard_errors": {}, "definitions": {"work_of_separation_J_per_m2": "The energy to part the interface into two relaxed slabs, with the film still strained.", "shortest_distance_across_A": "The shortest distance between an atom of the substrate and one of the film.", "contact_potential_eV": "The film's work function less the substrate's, on the bare faces that join."}, "search": ["the learned potential PET-MAD, with D3's dispersion, relaxed 32 placings of 2 pairs of endings, and has a work of separation of 2.91 J/m² for this one", "PrHg ends, before relaxing and in one cell of its face, in Pr, Hg at 1.9 Å", "TiGe₂ ends, before relaxing and in one cell of its face, in Ge, Ge at 1.0 Å, Ti at 1.3 Å, Ti at 2.3 Å", "the potential has no spin, and was given La in place of Pr"], "other_endings": ["in the same DFT with PrHg ending in Hg, Pr at 1.9 Å, which ranks 1.20 J/m² behind: contact potential +0.28 eV and work of separation 1.59 J/m², with a bare work function of 4.15 eV for PrHg and Ge–Hg nearest across (its joined cell's furthest atom, of Ge, moved 1.01 Å)"], "bonding": "shortest distance across 2.87 Å (Ge–Pr, the film's atom first); contacts within 1.17 times their covalent radii and 0.7 Å of both atoms' shortest: Ge–Pr 29.9 per nm² at 2.87–3.61 Å, Ge–Hg 0.9 per nm² at 2.93 Å, Ti–Pr 6.8 per nm² at 3.27–3.64 Å", "structure": {"cell_A": [[-7.65, 0.0, 0.0], [-3.825, -15.3, 0.0], [0.0, 0.0, 40.32]], "symbols": "Hg Pr Hg Pr Hg Pr Hg Pr Hg Pr Hg Pr Hg Pr Hg Pr Hg Pr Hg Pr Hg Pr Hg Pr Hg Pr Hg Pr Hg Pr Hg Pr Hg Pr Hg Pr Hg Pr Hg Pr Hg Pr Hg Pr Hg Pr Hg Pr Hg Pr Hg Pr Hg Pr Hg Pr Hg Pr Hg Pr Hg Pr Hg Pr Ge Ge Ti Ti Ge Ge Ge Ge Ti Ti Ge Ge Ge Ge Ti Ti Ge Ge Ge Ge Ti Ti Ge Ge Ge Ge Ti Ti Ge Ge Ge Ge Ti Ti Ge Ge Ge Ge Ti Ti Ge Ge Ge Ge Ti Ti Ge Ge Ge Ge Ti Ti Ge Ge Ge Ge Ti Ti Ge Ge Ge Ge Ti Ti Ge Ge Ge Ge Ti Ti Ge Ge Ge Ge Ti Ti Ge Ge Ge Ge Ti Ti Ge Ge Ge Ge Ti Ti Ge Ge", "substrate_atoms": 64, "positions_from_the_learned_potential_A": [[-5.73, -9.57, 6.85], [-7.64, -11.48, 8.66], [-5.73, -9.56, 10.64], [-7.65, -11.48, 12.64], [-5.74, -9.56, 14.56], [-7.68, -11.44, 16.59], [-5.79, -9.52, 18.59], [-8.0, -11.74, 20.44], [-5.73, -5.75, 6.85], [-7.64, -7.66, 8.66], [-5.73, -5.74, 10.64], [-7.65, -7.65, 12.64], [-5.74, -5.74, 14.56], [-7.61, -7.69, 16.53], [-5.68, -5.79, 18.5], [-7.56, -7.6, 20.68], [-5.73, -1.92, 6.85], [-7.64, -3.83, 8.66], [-5.73, -1.91, 10.64], [-7.65, -3.83, 12.64], [-5.74, -1.91, 14.56], [-7.66, -3.84, 16.65], [-5.69, -1.9, 18.48], [-7.15, -3.82, 20.72], [-9.56, -9.57, 6.85], [-3.82, -11.48, 8.66], [-9.55, -9.56, 10.64], [-3.83, -11.48, 12.64], [-9.56, -9.56, 14.56], [-3.79, -11.45, 16.68], [-9.6, -9.44, 18.58], [-4.15, -11.22, 20.86], [-1.9, -5.75, 6.85], [-3.82, -7.66, 8.66], [-1.9, -5.74, 10.64], [-3.83, -7.65, 12.64], [-1.91, -5.74, 14.56], [-3.82, -7.68, 16.62], [-1.8, -5.89, 18.47], [-3.74, -7.39, 20.98], [-1.9, -1.92, 6.85], [-3.82, -3.83, 8.66], [-1.9, -1.91, 10.64], [-3.83, -3.83, 12.64], [-1.91, -1.91, 14.56], [-3.86, -3.86, 16.5], [-1.99, -1.89, 18.31], [-3.35, -3.9, 20.39], [-5.73, -13.4, 6.85], [-3.82, -0.01, 8.66], [-5.73, -13.39, 10.64], [-3.83, 0.0, 12.64], [-5.74, -13.39, 14.56], [-7.7, -15.16, 16.71], [-5.71, -13.32, 18.5], [-4.05, -0.57, 21.11], [-9.56, -13.4, 6.85], [-7.64, -0.01, 8.66], [-9.55, -13.39, 10.64], [0.0, 0.0, 12.64], [-9.56, -13.39, 14.56], [-0.03, -0.01, 16.45], [-9.82, -13.51, 18.58], [-0.28, -0.2, 20.4], [-4.4, -14.81, 33.47], [-8.05, -2.03, 32.83], [-2.69, -0.92, 32.36], [-5.73, -13.07, 31.51], [-4.25, -15.16, 30.99], [-7.27, -15.05, 30.19], [-1.97, -1.87, 29.81], [-4.98, -14.04, 28.8], [-7.31, -0.82, 28.49], [-2.63, -0.79, 27.53], [-1.1, -2.83, 27.22], [-4.11, -15.05, 26.2], [-6.45, -14.04, 25.88], [-1.84, -1.85, 24.99], [-4.16, -0.79, 24.69], [-7.14, -0.81, 23.67], [-5.74, -15.17, 23.31], [-1.52, -2.29, 22.31], [-4.4, -2.57, 33.47], [-4.22, -5.09, 32.83], [-6.51, -3.98, 32.36], [-5.73, -0.83, 31.51], [-4.25, -2.92, 30.99], [-7.27, -2.81, 30.19], [-5.8, -4.93, 29.81], [-4.98, -1.8, 28.8], [-3.49, -3.88, 28.49], [-6.46, -3.86, 27.55], [-4.94, -5.89, 27.18], [-4.08, -2.89, 26.22], [-6.44, -1.91, 25.84], [-5.62, -4.76, 24.98], [-8.0, -3.86, 24.49], [-3.25, -3.8, 23.71], [-5.43, -2.57, 22.97], [-5.23, -5.33, 22.48], [-4.4, -8.69, 33.47], [-4.22, -11.21, 32.83], [-6.51, -10.1, 32.36], [-5.73, -6.95, 31.51], [-4.25, -9.04, 30.99], [-7.27, -8.93, 30.19], [-5.8, -11.05, 29.81], [-4.98, -7.92, 28.8], [-3.49, -10.0, 28.49], [-6.46, -9.95, 27.58], [-4.94, -11.98, 27.09], [-4.0, -8.85, 26.24], [-6.47, -8.14, 25.72], [-5.76, -11.11, 23.88], [-8.02, -9.94, 24.35], [-3.49, -9.79, 23.81], [-5.69, -8.78, 22.84], [-5.89, -13.41, 21.56], [-8.23, -5.63, 33.47], [-8.05, -8.15, 32.83], [-2.69, -7.04, 32.36], [-1.91, -3.89, 31.51], [-8.07, -5.98, 30.99], [-3.45, -5.87, 30.19], [-9.62, -7.99, 29.81], [-8.81, -4.86, 28.8], [-7.31, -6.94, 28.49], [-2.64, -6.9, 27.6], [-8.77, -8.9, 27.1], [-7.91, -5.94, 26.19], [-2.58, -5.14, 25.73], [-9.46, -7.79, 23.7], [-4.24, -6.93, 24.54], [-7.07, -6.68, 23.7], [-1.5, -5.48, 22.58], [-9.46, -9.56, 21.8], [-8.23, -11.75, 33.47], [-8.05, -14.27, 32.83], [-10.34, -13.16, 32.36], [-9.56, -10.01, 31.51], [-8.07, -12.1, 30.99], [-3.45, -11.99, 30.19], [-9.62, -14.11, 29.81], [-8.81, -10.98, 28.8], [-7.31, -13.06, 28.49], [-10.27, -13.01, 27.53], [-8.77, -15.05, 27.18], [-7.83, -11.87, 26.17], [-10.3, -11.03, 25.87], [-9.55, -14.08, 24.87], [-4.21, -13.12, 24.32], [-7.39, -13.13, 23.68], [-9.59, -11.75, 23.24], [-9.87, -13.92, 22.11]], "relaxed_positions_A": [[-5.73, -9.57, 6.85], [-7.64, -11.48, 8.66], [-5.73, -9.56, 10.64], [-7.65, -11.48, 12.64], [-5.74, -9.56, 14.56], [-7.69, -11.42, 16.52], [-5.8, -9.61, 18.47], [-8.0, -11.77, 20.33], [-5.73, -5.75, 6.85], [-7.64, -7.66, 8.66], [-5.73, -5.74, 10.64], [-7.65, -7.65, 12.64], [-5.74, -5.74, 14.56], [-7.61, -7.68, 16.48], [-5.67, -5.77, 18.39], [-7.53, -7.68, 20.46], [-5.73, -1.92, 6.85], [-7.64, -3.83, 8.66], [-5.73, -1.91, 10.64], [-7.65, -3.83, 12.64], [-5.74, -1.91, 14.56], [-7.67, -3.86, 16.64], [-5.64, -1.95, 18.41], [-7.22, -3.88, 20.65], [-9.56, -9.57, 6.85], [-3.82, -11.48, 8.66], [-9.55, -9.56, 10.64], [-3.83, -11.48, 12.64], [-9.56, -9.56, 14.56], [-3.83, -11.48, 16.61], [-9.63, -9.47, 18.46], [-4.1, -11.29, 20.73], [-1.9, -5.75, 6.85], [-3.82, -7.66, 8.66], [-1.9, -5.74, 10.64], [-3.83, -7.65, 12.64], [-1.91, -5.74, 14.56], [-3.85, -7.68, 16.62], [-1.83, -5.9, 18.36], [-3.75, -7.48, 20.82], [-1.9, -1.92, 6.85], [-3.82, -3.83, 8.66], [-1.9, -1.91, 10.64], [-3.83, -3.83, 12.64], [-1.91, -1.91, 14.56], [-3.84, -3.86, 16.4], [-2.03, -1.85, 18.23], [-3.43, -3.89, 20.2], [-5.73, -13.4, 6.85], [-3.82, -0.01, 8.66], [-5.73, -13.39, 10.64], [-3.83, 0.0, 12.64], [-5.74, -13.39, 14.56], [-7.75, -15.19, 16.69], [-5.71, -13.31, 18.36], [-4.07, -0.55, 21.01], [-9.56, -13.4, 6.85], [-7.64, -0.01, 8.66], [-9.55, -13.39, 10.64], [0.0, 0.0, 12.64], [-9.56, -13.39, 14.56], [-0.03, -0.06, 16.39], [-9.86, -13.49, 18.47], [-0.22, -0.2, 20.24], [-4.33, -14.8, 33.3], [-7.98, -2.02, 32.66], [-2.62, -0.91, 32.2], [-5.66, -13.06, 31.35], [-4.17, -15.15, 30.83], [-7.2, -15.04, 30.02], [-1.9, -1.86, 29.64], [-4.91, -14.03, 28.63], [-7.24, -0.81, 28.33], [-2.58, -0.75, 27.38], [-1.06, -2.82, 27.03], [-4.08, -15.01, 26.05], [-6.41, -14.0, 25.72], [-1.8, -1.8, 24.8], [-4.11, -0.75, 24.52], [-7.12, -0.77, 23.51], [-5.71, -15.12, 23.12], [-1.56, -2.23, 22.08], [-4.33, -2.56, 33.3], [-4.15, -5.08, 32.66], [-6.44, -3.97, 32.2], [-5.66, -0.82, 31.35], [-4.17, -2.91, 30.83], [-7.2, -2.8, 30.02], [-5.72, -4.92, 29.64], [-4.91, -1.79, 28.63], [-3.42, -3.87, 28.33], [-6.4, -3.83, 27.38], [-4.89, -5.87, 26.99], [-4.04, -2.84, 26.06], [-6.38, -1.83, 25.69], [-5.58, -4.7, 24.75], [-7.95, -3.8, 24.32], [-3.23, -3.76, 23.5], [-5.46, -2.58, 22.88], [-5.23, -5.37, 22.26], [-4.33, -8.68, 33.3], [-4.15, -11.2, 32.66], [-6.44, -10.09, 32.2], [-5.66, -6.94, 31.35], [-4.17, -9.03, 30.83], [-7.2, -8.92, 30.02], [-5.72, -11.04, 29.64], [-4.91, -7.91, 28.63], [-3.42, -9.99, 28.33], [-6.39, -9.91, 27.4], [-4.9, -11.94, 26.89], [-3.98, -8.81, 26.07], [-6.4, -8.04, 25.58], [-5.73, -11.06, 23.9], [-7.99, -9.86, 24.25], [-3.47, -9.77, 23.63], [-5.71, -8.81, 22.72], [-5.89, -13.47, 21.28], [-8.16, -5.62, 33.3], [-7.98, -8.14, 32.66], [-2.62, -7.03, 32.2], [-1.84, -3.88, 31.35], [-8.0, -5.97, 30.83], [-3.37, -5.86, 30.02], [-9.55, -7.98, 29.64], [-8.74, -4.85, 28.63], [-7.24, -6.93, 28.33], [-2.58, -6.86, 27.43], [-8.73, -8.88, 26.91], [-7.89, -5.9, 26.01], [-2.54, -5.05, 25.56], [-9.45, -7.78, 23.58], [-4.19, -6.88, 24.36], [-7.04, -6.66, 23.53], [-1.52, -5.54, 22.42], [-9.43, -9.53, 21.62], [-8.16, -11.74, 33.3], [-7.98, -14.26, 32.66], [-10.27, -13.15, 32.2], [-9.49, -10.0, 31.35], [-8.0, -12.09, 30.83], [-3.37, -11.98, 30.02], [-9.55, -14.1, 29.64], [-8.74, -10.97, 28.63], [-7.24, -13.05, 28.33], [-10.21, -12.98, 27.38], [-8.73, -15.04, 27.02], [-7.83, -11.85, 26.02], [-10.24, -10.96, 25.72], [-9.48, -14.01, 24.72], [-4.17, -13.07, 24.19], [-7.32, -13.1, 23.49], [-9.54, -11.72, 23.09], [-9.9, -13.89, 21.96]], "largest_force_eV_per_A": 0.044}, "notes_on_the_results": {"warnings": ["The joined cell has rearranged, moving an atom of Ge in TiGe₂ by 2.1 Å, and another search could end elsewhere.", "The crystals have begun to react or mix, and the values include that. These atoms have lost at least half of their shortest bonds to their own crystal, and are bonded to the other: 1 Ge of TiGe₂ (from Ti to Pr)."]}, "run_times": ["structure search with the learned potential PET-MAD and D3 (154 atoms): 225 s on 16 vCPUs (AMD EPYC).", "r²SCAN+rVV10 relaxation of a slab in our DFT code, 3 runs (90 to 154 atoms): 96 to 838 s each on 16 vCPUs (AMD EPYC).", "r²SCAN+rVV10 single point of a slab in our DFT code, 3 runs (90 to 154 atoms): 84 to 420 s each on 16 vCPUs (AMD EPYC).", "r²SCAN+rVV10 relaxation of a slab in our DFT code, 2 runs (64 atoms): 486 to 682 s each on 16 vCPUs (Intel Xeon).", "r²SCAN+rVV10 single point of a slab in our DFT code, 2 runs (64 atoms): 167 to 256 s each on 16 vCPUs (AMD EPYC)."]}